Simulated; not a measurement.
{"title": "Selective deposition: MoCl₅ [molybdenum pentachloride] on a layer of the inhibitor ethanedithiol [1,2-ethanedithiol] on bare TiN(100)", "layer": {"each_molecule_binds_by": "ethanedithiol → C₂H₅S₂* + ½ H₂", "molecules_in_the_full_cell": 6, "molecules_per_nm2": 3.4, "note": "The layer is taken as given here, whether or not it would form and last at a process's temperature."}, "notation": "A star marks what is bound to the surface, and an inhibitor's group is written as its formula in square brackets.", "series": [{"series": "Selective deposition: MoCl₅ [molybdenum pentachloride] on a layer of ethanedithiol [1,2-ethanedithiol] on each surface", "what_changes": "the surface"}, {"series": "Selective deposition: each precursor on a layer of ethanedithiol [1,2-ethanedithiol] on bare TiN(100)", "what_changes": "the precursor"}, {"series": "Selective deposition: MoCl₅ [molybdenum pentachloride] on a layer of each inhibitor on bare TiN(100)", "what_changes": "the inhibitor"}], "method": {"slab": "The slab was cut from the bulk crystal, with 4 atomic layers. The lowest 2 are held at the bulk's places. Its pattern was then repeated in a wider cell. Learned potentials proposed the layer's packing. For this record DFT relaxed all but the 80 held atoms of the slab's 214 (Ti₈₀C₁₂H₃₀N₈₀S₁₂), in a periodic cell of 13.36 by 13.36 Å at 90° (1.78 nm²) that is 27.5 Å high. Those atoms and that height are the full layer's.", "dft": "Plane-wave PAW DFT, with a cutoff of 510 eV (around which the plane waves fade out), a 2×2 mesh of k-points shifted from Γ by 0.5 and 0.5 of a step, Gaussian smearing of 0.2 eV and a dipole correction. Each gas is one molecule in a box, at the same cutoff. Structures were converged on r²SCAN+rVV10's own forces, to 0.05 eV/Å, or at worst 0.1, unless a doubt says otherwise, by our optimiser, in which a learned potential only chooses the next point. Each energy is then a single point with a search for lower electronic states, magnetic ones included. The values in optB88-vdW and rev-vdW-DF2 are such single points on r²SCAN+rVV10's structures, and not those methods' own minima or saddles.", "search": "The structures were proposed by the potential PET-MAD (PET-MAD-S 1.6, learned from r²SCAN without spin), with D3(BJ) added. For binding, the whole precursor was dropped on the layer from up to 26 starts, and the lowest were briefly annealed with the layer. A reaction's own start counts as bound too, unless the potential's way in to it has a hump that would hinder it. A lower start behind such a hump is noted, or listed as a reaction if it binds by over 1.8 eV. Each search's energies count from the lowest, in DFT, of a few forms of the layer alone, among them any lower one that it had itself made. These reactions were searched, unless a note says otherwise: the sort that is fastest on the clean face and up to two others, at the roomiest places that the layer leaves, and the likeliest of a few sorts of attack on the inhibitor. For each, the precursor was lowered into the layer from up to 26 starts, held with its bonds half made, and annealed. The lowest structures were climbed to saddles, or scanned along those bonds. Where the top was low, the precursor was also drawn back out by stages, to look for a higher point on its way in. DFT then converged the best path's top and its products, but didn't follow the path between them. A saddle has a negative curvature in DFT along the reacting bonds, and may have soft unstable motions besides. Where none was reached, the top is a structure that springs held, without the springs' energy, which can lie above or below the true saddle. Where the way in has a top too, the values are for the one whose free energy at 500 K is estimated to be higher, and each rate takes whichever is higher by its own method and temperature. A second learned potential also annealed some of the best structures, and its structure is used where DFT found that clearly lower. A lower pose or path, or another reaction altogether, may exist.", "states": "All of these are r²SCAN+rVV10's, unless a key names another method. An atom's number is its place in the cell, and a bonded neighbour is any atom within about 1.3 times the sum of the covalent radii, which at a saddle can be a mere contact. Energies count from the surface before the step, with any arriving gas far away. Atoms' moments are Hirshfeld's. The dipole is the whole cell's, and is positive where its positive end is on top. The room above a site is the mean distance to the inhibitors' nearest heavy atom from points 1.5, 3 and 4.5 Å above it, each counted up to 6 Å. Positions are those of the precursor and the atoms that hold it, with the vacuum along +z.", "rates": "Rates are by transition-state theory, from each named method's energies on r²SCAN+rVV10's structures, with a value for each temperature. The spread is the range of the methods' logarithms. rev-vdW-DF2 and optB88-vdW are close kin, so their agreement shows little. Gases are ideal, with their translation, rigid rotation, symmetry number and spin. Vibrations from the clean face are r²SCAN+rVV10's harmonic ones for the same sort of state without the inhibitor, so they leave out any entropy that crowding takes. Estimated vibrations come from a rule of ours, which turns a gas's rigid motions into soft vibrations and is fitted to calculated ones, so their prefactors are only typical ones. On 919 calculated states, most of them outside that fit, it misses the free energy's thermal part by 12% on average (about 13-fold in a rate at 280 °C), and by far more with bulky ligands, so it's shifted to match a like calculated state where there is one. Every site is taken to cover 0.2 nm², to match the calculated one, to ignore its neighbours and to trap each molecule that strikes it while it's empty. Desorption follows from that by detailed balance. “At once” marks a constant over kT/h, about 10¹³ s⁻¹, where this theory fails and no spread is given. A reaction's rate is how fast an unreacted site is converted for good, if that were its only reaction. A product can fall back until its by-product leaves, or until a further step uses it up, which is assumed to take a second. Only the time that a site spends unreacted is counted, unless a reaction's note says otherwise, so a rate can exceed that step's. The rate includes the wait for a molecule, so it can't exceed the collisions, and methods that all reach that limit may still differ on the barrier. Tunnelling, other conformers and a weakly bound molecule's free gliding are left out, so the spread isn't the whole error. These are single steps on an ideal face, and not rates of growth."}, "known_errors": ["This method's transition states missed our check against measurements: r²SCAN+rVV10 put 18 of 19, mostly of small molecules on silicon and metals, lower against the gas than experiments do, and was off by 0.38 eV on average (76% of their mean size, or 3.7 decades in a rate at 250 °C), and rev-vdW-DF2 by 0.30 eV (59%). A second check judged r²SCAN+rVV10's mean errors by pass marks that we fixed beforehand. Its measurements are mostly of small molecules, and its desorptions mostly of weakly bound ones, near 200 K. The 55 free-energy barriers to desorption from metals were 22% off, mostly too high, which passes, but is no better than guessing one value for all (rev-vdW-DF2 was 30% off, mostly too low, and misses). Without Au and Ag r²SCAN+rVV10's error is 32%, which would miss. The 31 on bare oxides and graphite were 18% off, which passes (rev-vdW-DF2 was 29% off, and misses). The 20 prefactors of desorption were 1.5 decades off, mostly too high, which only just passes, but is no better than guessing one value for all. The 16 free-energy barriers to a first reaction on metals were 26% off, mostly too low, which misses (rev-vdW-DF2 was 26% off, mostly too low, and misses). The 14 free-energy barriers to a layer's decomposition on metals were 51% off, mostly too high, which misses, and is no better than guessing one value for all (rev-vdW-DF2 was 50% off, and misses). The worst was four times too high, in a perfect layer that left its fragments no free site, and 3 more layers gave no value. The 10 chances that a precursor reacts at a collision were 4.2 decades off, too high in 8, which misses, and is no better than guessing one value for all (rev-vdW-DF2 was 4.0 decades off, too high in 8, and misses). About half of those references are our estimates from the dose that saturates a face, whereas the calculation is for its best site. The 12 chances that H₂ or CH₄ reacts at a collision with a metal were 1.6 decades off, too high in 12, which passes (rev-vdW-DF2 was 1.0 decades off, too high in 10, and passes). The 43 full layers' densities were 27% off, which misses. On metals the outcome was right for 42 of 43 molecules that react on heating, and 18 of 27 that leave whole, which misses. Another 5 of its slowest cases hadn't ended. No rate was checked for a precursor of Mo, Ru or Hf, on a native oxide, or for any precursor on a layer.", "The layer is one packing in a small periodic cell, on an ideal slab, and a missing molecule repeats in every cell. A real layer has a range of gaps, and boundaries and dirt, and can spread aside to make room. A co-reactant can also change it, as by hydrolysing a silane's remaining ligands. So these numbers don't say whether a real film grows. No barrier in a layer has been checked against a measurement.", "Forty cases on layers were searched again, from another seed and with twice the effort. In r²SCAN+rVV10, 76 bound states moved by 0.06 eV on average (5% of the binding), and three were lower by 0.2 to 0.9 eV. 126 reactions' tops moved by 0.15 eV (13% of their mean distance from the gas's level): 12 were lower by 0.2 to 1.3 eV, and 14 higher by 0.2 to 1.0. So the fastest rate at 250 °C moved over a hundredfold on 17 of 75 faces. Both searches share their potentials and their rules for sites, and can miss the same path.", "Outside the rates, energies are electronic ones, extrapolated to no smearing, with no zero-point, thermal or entropy terms and no spin–orbit coupling. They hold for this slab and coverage, and the slab's size wasn't varied for this case.", "These are calculated steps on ideal slabs, and no forecast of whether or where a film grows, even where the methods agree. A rule that we built on such steps called 22 of 50 published cases of selective deposition rightly (44%), where always saying “no selectivity” gets 25."], "on_the_full_layer": {"the_layer_alone": {"room_above_the_roomiest_site_Å": 2.5, "work_function_eV": 3.18, "dipole_e_Å": -0.68}, "binding": {"doubts": ["Some of these results are doubtful; see the notes after them."], "value": {"quantity": "adsorption energy of the whole precursor, which is negative where it binds", "eV": {"r²SCAN+rVV10": -1.98, "optB88-vdW": -1.74, "rev-vdW-DF2": -1.49}, "agreement": "The slab's 3 methods with dispersion agree on the sign, and span 0.49 eV, or 25% of r²SCAN+rVV10's value."}, "held_by": "the charge that it has traded with the surface, with no bond or hydrogen bond, going by distances", "shortest_distances_Å": {"its Cl to an inhibitor's H": 2.65}, "height_of_its_Mo_above_the_undisturbed_layer's_highest_heavy_atom_Å": 2.7, "bader_charge_of_the_bound_molecule_e": -0.87, "notes": ["optB88-vdW's values are less sure, since the program warned of the bound precursor (density in vacuum).", "rev-vdW-DF2's values are less sure, since the program warned of the bound precursor (density in vacuum)."], "notes_on_the_results": {"doubts": ["The whole precursor binds more strongly once it has entered between the inhibitors, which is listed as a reaction.", "The bound precursor is partly or wholly an ion, with no bond to the face or the layer. Such ions repel, so this binding holds only for about one to a cell, and doesn't show that they would fill the sites. No hybrid checked that transfer of charge, which semilocal functionals tend to overstate.", "The search met a form of the layer that lies 0.44 eV below the one that it was given, and its energies count from that.", "The program warned of the electronic state or energy of the bound precursor (density in vacuum)."]}}, "reactions": [{"sort": "scission of its Mo–Cl bond", "equation": "MoCl₅ → MoCl₄* + Cl*"}, {"sort": "an attack at the S that anchors the inhibitor, with a ligand going to the face's Ti", "equation": "[C₂H₅S₂]* + MoCl₅ → Cl* + [C₂H₅S₂]MoCl₄*"}, {"sort": "the whole precursor's entry between the inhibitors, to bind there", "equation": "MoCl₅ → MoCl₅*, between the inhibitors"}], "rates": {"celsius": [250, 400, 550], "gas_pressure_Pa": 10, "log10_collisions_with_a_site_per_second": [4.1, 4.1, 4.0], "the_whole_molecule": {"vibrations": "estimated", "entropy_of_adsorption_J_per_mol_K_at_400_C_and_1_bar": -172, "desorption": {"log10_prefactor_per_second_at_400_C": 16.8, "arrhenius_activation_energy_eV_at_400_C": {"r²SCAN+rVV10": 1.83, "rev-vdW-DF2": 1.34, "optB88-vdW": 1.6}, "log10_rate_constant_per_second": {"r²SCAN+rVV10": [-0.8, 3.1, 5.6], "rev-vdW-DF2": [3.9, 6.8, 8.6], "optB88-vdW": [1.4, 4.9, 7.1], "spread": [4.7, 3.7, 3.0]}}, "log10_share_of_sites_taken_if_it_did_not_react": {"r²SCAN+rVV10": [0.0, 0.0, -1.6], "rev-vdW-DF2": [-0.2, -2.7, -4.6], "optB88-vdW": [0.0, -0.9, -3.0], "spread": [0.2, 2.7, 3.0]}}, "reactions": [{"equation": "MoCl₅ → MoCl₄* + Cl*"}, {"equation": "[C₂H₅S₂]* + MoCl₅ → Cl* + [C₂H₅S₂]MoCl₄*, where the inhibitor's group is in square brackets", "note": "By r²SCAN+rVV10 at 250 °C its product mostly falls back, so its rate rests on the assumed further step, and would be higher if that is quicker.", "vibrations": "estimated", "over_its_transition_state_from_the_bound_molecule": {"log10_prefactor_per_second_at_400_C": 10.8, "log10_rate_constant_per_second": {"r²SCAN+rVV10": [3.9, 5.4, 6.4], "rev-vdW-DF2": [3.4, 5.0, 6.1], "optB88-vdW": [3.5, 5.1, 6.1], "spread": [0.5, 0.4, 0.3]}}, "log10_rate_per_site_per_second_if_it_were_the_only_reaction": {"r²SCAN+rVV10": [-1.3, -1.5, -3.1], "rev-vdW-DF2": [-2.7, -5.1, -6.9], "optB88-vdW": [-2.6, -3.3, -5.3], "spread": [1.4, 3.6, 3.8]}}, {"equation": "MoCl₅ → MoCl₅*, between the inhibitors"}]}}, "on_the_layer_with_one_molecule_missing": {"the_layer_alone": {"room_above_the_roomiest_site_Å": 3.5, "work_function_eV": 3.16, "dipole_e_Å": -0.66}, "binding": {"value": {"quantity": "adsorption energy of the whole precursor, which is negative where it binds", "eV": {"r²SCAN+rVV10": -4.04, "optB88-vdW": -3.51, "rev-vdW-DF2": -3.18}, "agreement": "The slab's 3 methods with dispersion agree on the sign, and span 0.86 eV, or 21% of r²SCAN+rVV10's value."}, "held_by": "bonding of its Mo to an inhibitor's S and bonding of its Cl to the face's Ti", "shortest_distances_Å": {"its Cl to the face's Ti": 2.47, "its Mo to an inhibitor's S": 2.51}, "height_of_its_Mo_above_the_undisturbed_layer's_highest_heavy_atom_Å": 0.3, "bader_charge_of_the_bound_molecule_e": -1.38, "notes_on_the_results": {"doubts": ["The search met a form of the layer that lies 0.24 eV below the one that it was given, and its energies count from that."]}}, "reactions": [{"sort": "scission of its Mo–Cl bond", "equation": "MoCl₅ → MoCl₄* + Cl*", "outcome": "Its products didn't keep their bonds as DFT relaxed them."}, {"sort": "an attack at the S that anchors the inhibitor, with a ligand going to the face's Ti", "equation": "[C₂H₅S₂]* + MoCl₅ → Cl* + [C₂H₅S₂]MoCl₄*"}], "note_on_the_rates": "The bound precursor hardly leaves at these temperatures, so its metal is taken up however slowly it then reacts.", "rates": {"celsius": [250, 400, 550], "gas_pressure_Pa": 10, "log10_collisions_with_a_site_per_second": [4.1, 4.1, 4.0], "the_whole_molecule": {"vibrations": "estimated", "entropy_of_adsorption_J_per_mol_K_at_400_C_and_1_bar": -218, "desorption": {"log10_prefactor_per_second_at_400_C": 19.3, "arrhenius_activation_energy_eV_at_400_C": {"r²SCAN+rVV10": 3.96, "rev-vdW-DF2": 3.1, "optB88-vdW": 3.42}, "log10_rate_constant_per_second": {"r²SCAN+rVV10": [-18.9, -10.4, -5.0], "rev-vdW-DF2": [-10.6, -3.9, 0.3], "optB88-vdW": [-13.7, -6.3, -1.7], "spread": [8.3, 6.5, 5.3]}}, "log10_share_of_sites_taken_if_it_did_not_react": {"r²SCAN+rVV10": [0.0, 0.0, 0.0], "rev-vdW-DF2": [0.0, 0.0, 0.0], "optB88-vdW": [0.0, 0.0, 0.0], "spread": [0.0, 0.0, 0.0]}}, "reactions": [{"equation": "[C₂H₅S₂]* + MoCl₅ → Cl* + [C₂H₅S₂]MoCl₄*, where the inhibitor's group is in square brackets", "note": "A constrained structure stands in for its transition state, so its rate is rough. By r²SCAN+rVV10 at 250 °C its product mostly falls back, so its rate rests on the assumed further step, and would be higher if that is quicker.", "vibrations": "estimated", "log10_rate_of_first_reaching_its_product_per_site_per_second": {"r²SCAN+rVV10": [4.1, 4.1, 4.0], "rev-vdW-DF2": [4.1, 4.1, 4.0], "optB88-vdW": [4.1, 4.1, 4.0], "spread": [0.0, 0.0, 0.0]}, "log10_rate_per_site_per_second": {"r²SCAN+rVV10": [1.6, 1.2, 1.0], "rev-vdW-DF2": [1.4, 1.1, 0.9], "optB88-vdW": [1.5, 1.2, 1.0], "spread": [0.2, 0.1, 0.1]}}]}}, "run_times": ["annealing of the layer with the learned potential PET-MAD and D3(BJ), 2 runs (205 to 214 atoms): 742 to 1,676 s each on 16 vCPUs (Intel Xeon).", "search for the precursor's poses on the layer with the learned potential PET-MAD and D3(BJ), 2 runs (211 to 220 atoms): 719 to 826 s each on 16 vCPUs (AMD EPYC).", "search for the precursor's reaction in the layer with the learned potential PET-MAD and D3(BJ), 4 runs (211 to 220 atoms): 2,492 to 3,628 s each on 16 vCPUs (AMD EPYC, Intel Xeon).", "r²SCAN+rVV10 relaxation of a molecule in the DFT code, with the learned potential PET-MAD choosing the steps (6 atoms): 102 s on 8 vCPUs (AMD EPYC).", "r²SCAN+rVV10 single point of a molecule in the DFT code, with a search for lower electronic states (6 atoms): 49 s on 8 vCPUs (AMD EPYC).", "r²SCAN+rVV10 relaxation, with the learned potential PET-MAD choosing the steps, 11 runs (211 to 220 atoms): 438 to 2,104 s each on 32 vCPUs (AMD EPYC, Intel Xeon).", "anneals by molecular dynamics, and relaxations with a learned potential, and not DFT, 7 runs (211 to 220 atoms): 140 to 194 s each on one shared H100.", "r²SCAN+rVV10 single point, with a search for lower electronic states, 10 runs (211 to 220 atoms): 385 to 3,572 s each on 32 vCPUs (AMD EPYC, Intel Xeon).", "r²SCAN+rVV10 relaxation, with the learned potential PET-MAD choosing the steps, 5 runs (205 to 214 atoms): 96 to 857 s each on 16 vCPUs (AMD EPYC, Intel Xeon).", "r²SCAN+rVV10 single point, with a search for lower electronic states, 2 runs (205 to 214 atoms): 976 to 1,054 s each on 16 vCPUs (AMD EPYC).", "r²SCAN+rVV10 held relaxation, with the learned potential PET-MAD choosing the steps, 2 runs (211 to 220 atoms): 1,060 to 3,500 s each on 32 vCPUs (AMD EPYC, Intel Xeon).", "r²SCAN+rVV10 search for a saddle in the DFT code, with the learned potential PET-MAD choosing the steps, 4 runs (220 atoms): 708 to 1,949 s each on 32 vCPUs (AMD EPYC, Intel Xeon).", "rev-vdW-DF2 single point, with a search for lower electronic states, 2 runs (205 to 214 atoms): 621 to 1,709 s each on 16 vCPUs (AMD EPYC, Intel Xeon).", "optB88-vdW single point, with a search for lower electronic states, 2 runs (205 to 214 atoms): 616 to 655 s each on 16 vCPUs (AMD EPYC, Intel Xeon).", "rev-vdW-DF2 single point of a molecule in the DFT code, with a search for lower electronic states (6 atoms): 35 s on 8 vCPUs (AMD EPYC).", "optB88-vdW single point of a molecule in the DFT code, with a search for lower electronic states (6 atoms): 52 s on 8 vCPUs (AMD EPYC).", "rev-vdW-DF2 single point, with a search for lower electronic states, 10 runs (211 to 220 atoms): 228 to 800 s each on 32 vCPUs (AMD EPYC, Intel Xeon).", "optB88-vdW single point, with a search for lower electronic states, 10 runs (211 to 220 atoms): 247 to 440 s each on 32 vCPUs (AMD EPYC, Intel Xeon)."]}